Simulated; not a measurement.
{"formula": "HfTiCu2Ge4", "space_group": "P4mm", "property": "orbital make-up of the electronic states", "method": {"name": "r²SCAN, with Löwdin's projections of the states", "program": "our DFT code", "known_error": "In our tests on 61 crystals, our DFT code and VASP agreed within 0.05 eV on a centre and 1 point on a share nine times in ten, but another choice of orbitals often changes a share by 10 to 60% of itself, and typically moves a centre by 0.1 eV, or by 0.3 for an early metal's d and 0.7 for a metal's p."}, "notes": ["Our DFT code projects the states on free atoms' orbitals, made orthogonal by Löwdin's method, and our own script averages over energy, so counts and shares are approximate.", "A shell's centre is the mean energy of the middle 80% of its filled states, over all its element's atoms, and its marks are the means around their 10% and 90% points. Its count includes its share of the bonds, so a formally empty shell has one too.", "Energies are from the Fermi level, and states are counted down to −12 eV, or −17 for Hf 5d, Ti 3d, Ge 4s and Ge 4p. A shell may have gaps between its marks, so its centre is a mean and needn't be a level. Weight in a distant band can pull a mark far out, and the centre too.", "Densities of states are of both spins, and are converged to about 5%, except beside narrow peaks and in dips. Those at the Fermi level are averaged over about 0.1 eV, so beside a steep edge they take in its tail.", "The rest of the states lies in shells that aren't named, such as most elements' outer s, or in no orbital, as between the atoms. Most metals' empty p shells aren't projected on, so their neighbours' counts and shares take in part of that weight.", "These states are calculated without spin–orbit coupling, which would split Hf 5d."], "structure": {"cell": {"a": 3.723, "c": 8.948}, "sites": [["Hf", "1a", 0, 0, 0], ["Ti", "1b", 0.5, 0.5, 0.4712], ["Cu", "2c", 0.5, 0, 0.7283], ["Ge", "1a", 0, 0, 0.5486], ["Ge", "1b", 0.5, 0.5, 0.9084], ["Ge", "2c", 0.5, 0, 0.2435]], "relaxed_in": "r²SCAN", "starting_structure": "a calculated one from the Open Quantum Materials Database"}, "values": {"filled_shells": {"Hf 5d": {"electrons_per_atom": 3.3, "centre_eV": -2.62, "lower_mark_eV": -7.9, "upper_mark_eV": -0.4}, "Ti 3d": {"electrons_per_atom": 3.0, "centre_eV": -1.73, "lower_mark_eV": -5.6, "upper_mark_eV": -0.2}, "Cu 3d": {"electrons_per_atom": 9.7, "centre_eV": -3.41, "lower_mark_eV": -4.6, "upper_mark_eV": -2.1}, "Ge 4s": {"electrons_per_atom": 1.4, "centre_eV": -8.8, "lower_mark_eV": -11.5, "upper_mark_eV": -3.5}, "Ge 4p": {"electrons_per_atom": 2.9, "centre_eV": -3.43, "lower_mark_eV": -7.8, "upper_mark_eV": -0.9}}, "states_at_the_fermi_level_per_eV_per_atom": 0.44, "mean_states_per_eV_per_atom_in_ranges_from_the_fermi_level": {"−1.5 to 0 eV": 0.55, "−0.3 to 0 eV": 0.51, "0 to 0.3 eV": 0.29, "0 to 1.5 eV": 0.28}, "shares_at_the_fermi_level_percent": {"Ti 3d": 33, "Ge 4p": 29, "Hf 5d": 21, "Cu 3d": 8, "Ge 4s": 2, "the rest": 7}, "states_at_the_fermi_level_per_eV_per_atom_of_its_element": {"Hf 5d": 0.74, "Ti 3d": 1.16, "Cu 3d": 0.14, "Ge 4s": 0.02, "Ge 4p": 0.25}}, "ground_state": {"method": "r²SCAN", "program": "our DFT code", "energy_above_hull_meV_per_atom": 14, "magnetic_order": "none"}, "notes_on_the_results": {"notes": ["Within 1.5 eV of the Fermi level the density of states, per eV and atom and averaged over about 0.1 eV, is highest (0.69) at the lower end of that range. Within 1.5 eV of the Fermi level it is lowest (0.18) at +1.00 eV."]}, "run_times": {"this_property": ["Our DFT code, r²SCAN single point with density of states (8 atoms, 400 k-points, 2,592-point k-mesh for the density of states): 32 s on 16 vCPUs (AMD EPYC)."]}}